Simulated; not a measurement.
{"property": "binding energies and charge levels of a defect pair", "host": "β-Ga₂O₃", "formula": "Ga2O3", "space_group": "C2/m", "defect": "F on a site of O next to a vacancy of O", "symbol": "F_O–v_O", "method": "The defects' values and the gaps are calculated by DFT, and not measured. The main ones are the hybrid HSE06's, with PBE0's and r²SCAN's beside them where those were obtained. The program is the DFT code, a plane-wave PAW code, at 420 eV, with one mean-value k-point in each supercell. In every functional the cell is held at r²SCAN's lattice, and the host's sites and the distances between them are r²SCAN's. At each charge r²SCAN relaxed many starts in the small cell (sites, bonds made or broken, spins and random moves), and the best of those in the main cell. HSE06 then relaxed the best few at the charges that might be stable, with further starts where a carrier might settle on one atom. PBE0, whose gap is wider, relaxed HSE06's lowest states again. Charged cells have Kumagai and Oba's correction (Phys. Rev. B 89, 195205), by our own code, with the static permittivity. Band edges are the perfect crystal's in the same functional, a hybrid's from a coarse mesh plus r²SCAN's change to a fine one, and they aren't shifted to the measured gap. As a check of the size, r²SCAN's lowest structures were relaxed again in the large cell. There is no spin–orbit coupling, dispersion term or vibrational energy. Each run's spin is collinear and fixed. Open shells with no net spin were tried only on dangling bonds in a covalent crystal, or where some moments had turned over by themselves. Holes on separate anions were mostly tried only with parallel spins, so their net spin is undecided.", "known_error": "Against 60 measured levels of pairs, most of them in Si and none a deep one in an oxide, this method's HSE06 missed by 0.09 eV on average and by at most 0.42, so close levels or spins may be in the wrong order, and 14 of the 60 came out metastable or at or beyond a band's edge. Against 18 measured binding energies HSE06 missed by 0.21 eV on average and by at most 0.74, nearly always binding too strongly. Other functionals' values weren't checked against measurements. Levels in wide-gap oxides and nitrides are probably less sure, since they move with the share of exact exchange. The large cell moved about 95% of r²SCAN's levels and bindings by 0.09 eV or less, though it tends to move a layered host's further. Searching 61 defects again, with three times the random moves, found a lower state in HSE06 for 5 of them, by 0.2 to 0.5 eV, and at 7 of 183 stable charges.", "definitions": "The two parts are nearest neighbours of their kinds of site, and an interstitial lies beside its partner or on an atom beside it. A binding energy is the separate parts' energy less the pair's, so it's positive where they attract. At a fixed charge the parts share it in the cheapest way that their counted states allow, which may leave a hole (h⁺) or an electron (e⁻) to the crystal. At a given Fermi level each has its own stable charge, and electrons come and go at that level. A neutral defect is the lowest of its neutral state and its charged ones with their carriers given to the crystal, at the band's edge or self-trapped. Each charge has the lowest sites, shape and spin that were found for it, so a level may join states on unlike sites. Levels are thermodynamic. Stable charges, structures and unlabelled values are HSE06's. A level at or just beyond an edge is of a localised state, and may lie inside the real gap, above all where HSE06's is too narrow. Another functional's values are for the same charges, from its own valence band, and may lie outside its own gap. They're left out where no such state was obtained in it, or its lowest isn't counted. A state isn't counted if a carrier has over 30% of its weight spread on the far half of the atoms, so shallow, hydrogen-like levels are missing, and such a donor or acceptor shows as charged across the gap. Nor is one in which the host breaks down at an extreme charge, by joining its anions with more holes than the parts bring or by further atoms leaving their sites, though most that have a milder charge's shape do count, as do most pairs with v_O at +2. Such states weren't searched in full. A state's energy is its cell's less the perfect cell's, with its electrons exchanged at the valence band's top and no reservoir for its atoms. Its nearest atoms are in Å from its middle. An atom's moment is the spin in its share of the cell, which can be a neighbour's dangling bond's. A small v is a vacancy.", "band_gap_eV": {"HSE06": 4.18, "PBE0": 4.9, "r2SCAN": 3.03}, "binding_energies": {"at_fixed_charge": [{"reaction": "F_O(+1) + v_O(+2) → F_O–v_O(+3)", "binding_eV": {"HSE06": -0.7, "PBE0": -0.7, "r2SCAN": -0.65, "r2SCAN_in_the_large_cell": -0.58}}, {"reaction": "F_O(+1) + v_O(0) → F_O–v_O(+1)", "binding_eV": {"HSE06": 0.33, "PBE0": 0.33, "r2SCAN": 0.33, "r2SCAN_in_the_large_cell": 0.32}}], "by_fermi_level_in_HSE06": [{"fermi_level": "the host's own trapped hole's", "reaction": "F_O(+1) + v_O(+2) → F_O–v_O(+3)", "binding_eV": {"HSE06": -0.7}}, {"fermi_level": "mid-gap", "reaction": "F_O(+1) + v_O(+2) → F_O–v_O(+3)", "binding_eV": {"HSE06": -0.7}}, {"fermi_level": "the conduction band's bottom", "reaction": "F_O(+1) + v_O(0) → F_O–v_O(+1)", "binding_eV": {"HSE06": 0.33}}], "between_neutral_defects_in_HSE06": {"binding_eV": {"HSE06": 0.33}, "with_their_carriers_in_the_crystal": ["F_O–v_O(+1)", "F_O(+1)"]}}, "stable_charges_in_HSE06": [3, 1], "charge_transition_levels": [{"transition": "(+3/+1)", "above_valence_band_eV": {"HSE06": 2.24, "PBE0": 2.62, "r2SCAN": 1.31, "r2SCAN_in_the_large_cell": 1.34}, "below_conduction_band_in_HSE06_eV": 1.94}], "levels_of_metastable_charges_between": [{"transition": "(+3/+2)", "above_valence_band_eV": {"HSE06": 2.87, "r2SCAN": 1.89}, "below_conduction_band_in_HSE06_eV": 1.31}, {"transition": "(+2/+1)", "above_valence_band_eV": {"HSE06": 1.61, "r2SCAN": 0.72}, "below_conduction_band_in_HSE06_eV": 2.58}], "parts_alone": {"F_O": {"stable_charges_in_HSE06": [1], "charge_transition_levels": []}, "v_O": {"stable_charges_in_HSE06": [2, 0], "charge_transition_levels": [{"transition": "(+2/0)", "above_valence_band_eV": {"HSE06": 2.75, "PBE0": 3.14, "r2SCAN": 1.8, "r2SCAN_in_the_large_cell": 1.79}, "below_conduction_band_in_HSE06_eV": 1.43}], "levels_of_metastable_charges_between": [{"transition": "(+2/+1)", "above_valence_band_eV": {"HSE06": 3.31, "PBE0": 3.69, "r2SCAN": 2.27, "r2SCAN_in_the_large_cell": 2.26}, "below_conduction_band_in_HSE06_eV": 0.88}, {"transition": "(+1/0)", "above_valence_band_eV": {"HSE06": 2.2, "PBE0": 2.58, "r2SCAN": 1.32, "r2SCAN_in_the_large_cell": 1.31}, "below_conduction_band_in_HSE06_eV": 1.98}]}}, "states": [{"method": "HSE06", "charge": 3, "stable_for_fermi_levels_eV": [0.0, 2.24], "net_spin_μB": 0, "structure": "One Ga lies between the sites, with 3 O at 1.79 to 1.81 Å. One F lies on a 3-fold site of O, with 3 Ga at 1.93 to 2.23 Å. A 4-fold site of Ga is empty, 1.01 Å from the Ga and 3.26 Å from the F. A 3-fold site of O is empty, 2.84 Å from the Ga and 3.00 Å from the F. The two empty sites are 1.83 Å apart. Those two atoms are 3.87 Å apart.", "energy_eV": {"HSE06": 319.869}, "of_which_Kumagai_Oba_correction_eV": 1.089, "nearest_atoms": ["Ga 1.10 -0.38 1.31", "F -2.10 1.11 -0.29", "O 1.76 -1.87 0.57", "O 1.75 1.13 0.60", "O -0.65 -0.34 1.77", "Ga -2.67 1.16 -2.13", "Ga -2.55 -0.46 1.12", "Ga 0.71 -2.06 -2.77", "Ga -2.53 2.79 1.12", "Ga 0.72 1.34 -2.78", "O 1.16 -1.79 3.28", "O 1.18 1.08 3.32", "O 0.82 -0.37 -3.86", "O 3.40 -0.37 2.34", "O -2.69 1.15 2.34"], "next_state_found": {"method": "HSE06", "higher_by_eV": {"HSE06": 0.03}, "net_spin_μB": 0, "structure": "One F lies on a 3-fold site of O, with 3 Ga at 1.92 to 2.24 Å. A 3-fold site of O is empty, 2.98 Å from the F. Of the host's other atoms, these have drawn together: Ga–Ga from 3.61 to 2.77 Å."}}, {"method": "HSE06", "charge": 2, "stable_for_fermi_levels_eV": null, "net_spin_μB": 1, "structure": "One F lies on a 3-fold site of O, with 3 Ga at 1.92 to 2.21 Å. A 3-fold site of O is empty, 3.03 Å from the F. Its largest moments, in μB, are 0.46 on Ga.", "energy_eV": {"HSE06": 322.742}, "of_which_Kumagai_Oba_correction_eV": 0.467}, {"method": "HSE06", "charge": 1, "stable_for_fermi_levels_eV": [2.24, 4.18], "net_spin_μB": 0, "structure": "One F lies on a 3-fold site of O, with 3 Ga at 2.05 to 2.13 Å and 1 O at 2.62 Å. A 3-fold site of O is empty, 2.91 Å from the F. Of the host's other atoms, these have drawn together: Ga–Ga from 3.04 to 2.51 Å.", "energy_eV": {"HSE06": 324.348}, "of_which_Kumagai_Oba_correction_eV": 0.092, "nearest_atoms": ["F 0.72 -0.76 1.01", "Ga 0.13 -0.45 -0.93", "Ga 0.25 2.05 -0.71", "Ga 0.34 -2.36 2.33", "Ga 0.36 0.85 2.35", "Ga -2.84 0.77 -1.37", "O 0.20 -0.76 3.58", "O -0.16 0.75 -3.64"], "next_state_found": {"method": "HSE06", "higher_by_eV": {"HSE06": 0.2}, "net_spin_μB": 0, "structure": "One F lies on a 4-fold site of O, with 4 Ga at 2.08 to 2.27 Å and 3 O at 2.66 to 2.68 Å. A 3-fold site of O is empty, 2.88 Å from the F. Of the host's other atoms, these have drawn together: Ga–Ga from 3.04 to 2.51 Å."}}, {"method": "HSE06", "charge": 0, "stable_for_fermi_levels_eV": null, "net_spin_μB": 1, "structure": "One F lies 0.36 Å from a 3-fold site of O, with 3 Ga at 1.88 to 2.44 Å. A 3-fold site of O is empty, 3.18 Å from the F. Of the host's other atoms, these have drawn together: Ga–Ga from 3.04 to 2.48 Å. Its largest moments, in μB, are 0.42 on Ga.", "energy_eV": {"HSE06": 329.273}, "of_which_Kumagai_Oba_correction_eV": 0}, {"method": "HSE06", "charge": -1, "stable_for_fermi_levels_eV": null, "net_spin_μB": 0, "structure": "One F lies 0.66 Å from a 3-fold site of O, with 2 Ga at 1.86 to 2.08 Å. A 3-fold site of O is empty, 3.47 Å from the F. Of the host's other atoms, these have drawn together: Ga–Ga from 3.04 to 2.43 Å.", "energy_eV": {"HSE06": 333.753}, "of_which_Kumagai_Oba_correction_eV": 0.178}], "search": {"charges_tried": [-1, 0, 1, 2, 3], "r2SCAN_relaxations_in_the_small_cell": 346, "r2SCAN_relaxations_in_the_main_cell": 40, "HSE06_relaxations": 14}, "host_crystal": {"lattice": "relaxed in r²SCAN", "primitive_cell_Å": ["0.0000 3.0389 0.0000", "-1.3883 0.0000 5.6397", "6.1273 -1.5195 0.0024"], "atoms_Å": ["Ga 0.7000 0.0000 1.6630", "Ga 4.0390 1.5195 3.9792", "Ga 3.9246 0.0000 1.0480", "Ga 0.8144 1.5195 4.5941", "O 1.1667 0.0000 3.4363", "O 3.5723 1.5195 2.2059", "O 2.0360 0.0000 0.3591", "O 2.7030 1.5195 5.2830", "O 5.0319 0.0000 4.2674", "O -0.2929 1.5195 1.3748"], "static_permittivity_in_r2SCAN_xx_yy_zz": [10.2, 10.4, 12.2], "supercells": {"small": {"atoms": 80, "nearest_image_Å": 9.5}, "main": {"atoms": 170, "nearest_image_Å": 12.6, "matrix": [[-2, -2, -1], [-4, 1, 0], [1, -1, -2]], "k_point": [0.23, -0.188, -0.083]}, "large": {"atoms": 340, "nearest_image_Å": 16.3}}}, "notes_on_the_results": {"notes_with_values_in_HSE06_unless_they_name_another_method": ["In HSE06 the host traps a hole by itself, 0.24 eV from the band's edge, so a further one that a defect holds no more than 0.05 eV deeper isn't counted."]}, "run_times": ["search of many r²SCAN relaxations, four at a time, in the small cell, 10 runs (79 to 80 atoms): 885 to 1,920 s each on 16 vCPUs (AMD EPYC, Intel Xeon).", "r²SCAN relaxation, in the main cell, 41 runs: 52 to 476 s each on 8 vCPUs (AMD EPYC, Intel Xeon).", "HSE06 band edges, in the primitive cell (10 atoms): 16 s on 32 vCPUs (AMD EPYC).", "r²SCAN band edges, in the primitive cell, 2 runs (10 atoms): 4 to 44 s each on 32 vCPUs (AMD EPYC).", "HSE06 relaxation, in the main cell, 15 runs: 6 to 14 s each on one H100.", "r²SCAN relaxation, in the large cell: 58 s on 32 vCPUs (AMD EPYC).", "r²SCAN relaxation, in the large cell, 2 runs: 6 to 7 s each on one H100.", "PBE0 relaxation, in the main cell, 3 runs: 6 to 7 s each on one H100.", "PBE0 band edges, in the primitive cell (10 atoms): 13 s on 32 vCPUs (AMD EPYC)."]}